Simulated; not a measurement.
{"formula": "Sr4IrAu", "space_group": "P4/mmm", "property": "orbital make-up of the electronic states", "method": {"name": "r²SCAN, with Löwdin's projections of the states", "program": "our DFT code", "known_error": "In our tests on 61 crystals, our DFT code and VASP agreed within 0.05 eV on a centre and 1 point on a share nine times in ten, but another choice of orbitals often changes a share by 10 to 60% of itself, and typically moves a centre by 0.1 eV, or by 0.3 for an early metal's d and 0.7 for a metal's p."}, "notes": ["Our DFT code projects the states on free atoms' orbitals, made orthogonal by Löwdin's method, and our own script averages over energy, so counts and shares are approximate.", "A shell's centre is the mean energy of the middle 80% of its filled states, over all its element's atoms, and its marks are the means around their 10% and 90% points. Its count includes its share of the bonds, so a formally empty shell has one too.", "Energies are from the Fermi level, and states are counted down to −12 eV. A shell may have gaps between its marks, so its centre is a mean and needn't be a level. Weight in a distant band can pull a mark far out, and the centre too.", "Densities of states are of both spins, and are converged to about 5%, except beside narrow peaks and in dips. Those at the Fermi level are averaged over about 0.1 eV, so beside a steep edge they take in its tail.", "The rest of the states lies in shells that aren't named, such as most elements' outer s, or in no orbital, as between the atoms. Most metals' empty p shells aren't projected on, so their neighbours' counts and shares take in part of that weight.", "The empty d shell of Sr is projected on for the shares, and not for the counts.", "The d shell of Sr is wide enough to take in part of the neighbours' states, so its weight at the Fermi level can be too high.", "These states are calculated without spin–orbit coupling, which would split Au 5d and Ir 5d."], "values": {"filled_shells": {"Ir 5d": {"electrons_per_atom": 9.0, "centre_eV": -1.63, "lower_mark_eV": -1.8, "upper_mark_eV": -1.3}, "Au 5d": {"electrons_per_atom": 9.9, "centre_eV": -4.87, "lower_mark_eV": -4.9, "upper_mark_eV": -4.8}}, "states_at_the_fermi_level_per_eV_per_atom": 0.14, "mean_states_per_eV_per_atom_in_ranges_from_the_fermi_level": {"−1.5 to 0 eV": 0.61, "−0.3 to 0 eV": 0.11, "0 to 0.3 eV": 0.34, "0 to 1.5 eV": 0.84}, "shares_at_the_fermi_level_percent": {"Sr 4d": 57, "Ir 5d": 7, "Au 5d": 1, "the rest": 36}, "states_at_the_fermi_level_per_eV_per_atom_of_its_element": {"Sr 4d": 0.12, "Ir 5d": 0.058, "Au 5d": 0.006}}, "structure": {"cell": {"a": 5.219, "c": 7.455}, "sites": [["Sr", "4i", 0, 0.5, 0.2359], ["Ir", "1a", 0, 0, 0], ["Au", "1d", 0.5, 0.5, 0.5]], "relaxed_in": "r²SCAN", "starting_structure": "a calculated one from the Alexandria database"}, "ground_state": {"method": "r²SCAN", "program": "our DFT code", "energy_above_hull_meV_per_atom": 40, "magnetic_order": "none"}, "notes_on_the_results": {"notes": ["Within 1.5 eV of the Fermi level the density of states, per eV and atom and averaged over about 0.1 eV, is highest (2.55) at the lower end of that range. Within 1.5 eV of the Fermi level it is lowest (0.074) at −0.10 eV.", "The remaining notes are on the crystal's structure and ground state.", "Spin–orbit coupling takes the ground state's density of states at the Fermi level from 0.14 to 0.04 per eV per atom."]}, "run_times": {"this_property": ["Our DFT code, r²SCAN single point with density of states, 2 runs (6 atoms, 245 k-points, 1,521-point k-mesh for the density of states): 33 to 39 s each on 4 vCPUs (AMD EPYC).", "Of these, the runs added for the analysis of the shells (methods run: r²SCAN) used 2.2 vCPU-minutes.", "Of these, the runs added for the analysis of the Fermi level (methods run: r²SCAN) used 2.6 vCPU-minutes.", "A calculation may also rest on runs that weren't added for it."]}}